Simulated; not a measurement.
{"formula": "CsSbTeO6", "space_group": "Imma", "property": "electric field gradients and quadrupole couplings", "method": {"name": "r²SCAN", "program": "dft", "known_error": "In our tests on 74 crystals, 83 quadrupole couplings of various elements lay typically 10% from the measured ones, and within 25% four times in five, though small ones can be far off."}, "notes": ["The gradients are for atoms at rest. Vzz is the tensor's principal value of largest size. A coupling is the size of eQVzz/h, for the isotope's tabulated quadrupole moment Q (Stone, IAEA, INDC(NDS)-0833, 2021). A site's number counts its element's sites in the structure's order.", "Spin–orbit coupling is left out, which can move the gradients at and beside Sb and Te. In our tests it moved some heavy elements' by next to nothing, and Bi's in Bi₂Se₃ by over half.", "The remaining notes are on the crystal's structure and ground state.", "The gap in r²SCAN is typically 20 to 30% too narrow, by our tests."], "caution": "The crystal's structure or ground state is in some doubt; see the notes after the results.", "values": {"sites": {"Cs": {"Vzz_1e21_V_per_m2": -0.19, "asymmetry": 0.35, "isotope": "133Cs", "quadrupole_coupling_size_MHz": 0.016, "highest_NQR_line_MHz": 0.003}, "Sb": {"Vzz_1e21_V_per_m2": -9.07, "asymmetry": 0.36, "Vzz_axis": "at 15° to its shortest bond (to O)", "isotope": "121Sb", "quadrupole_coupling_size_MHz": 119, "highest_NQR_line_MHz": 34.9}, "Te": {"Vzz_1e21_V_per_m2": 9.63, "asymmetry": 0.65}, "O1": {"Vzz_1e21_V_per_m2": 13.0, "asymmetry": 0.48, "isotope": "17O", "quadrupole_coupling_size_MHz": 8.07, "highest_NQR_line_MHz": 2.32}, "O2": {"Vzz_1e21_V_per_m2": 14.9, "asymmetry": 0.49, "isotope": "17O", "quadrupole_coupling_size_MHz": 9.23, "highest_NQR_line_MHz": 2.66}, "O3": {"Vzz_1e21_V_per_m2": 14.3, "asymmetry": 0.45, "isotope": "17O", "quadrupole_coupling_size_MHz": 8.87, "highest_NQR_line_MHz": 2.56}}}, "structure": {"cell": {"a": 7.211, "b": 7.256, "c": 10.246}, "sites": [["Cs", "4e", 0, 0.25, 0.6241], ["Sb", "4c", 0.25, 0.25, 0.25], ["Te", "4a", 0, 0, 0], ["O", "4e", 0, 0.25, 0.3225], ["O", "4e", 0, 0.25, 0.9316], ["O", "16j", 0.192, 0.0509, 0.1229]], "relaxed_in": "r²SCAN", "starting_structure": "a calculated one from the Materials Project"}, "ground_state": {"method": "r²SCAN", "program": "dft", "energy_above_hull_meV_per_atom": 0, "magnetic_order": "none"}, "notes_on_the_results": {"notes": ["By Löwdin's projections, Sb's p orbital along the axis of Vzz holds 0.59 electrons, and the two across it 0.57 each on average. These counts move charge from anions to cations, so they compare only between sites with like neighbours, and to about 0.03 electron. In our tests an imbalance of under 0.2 electron followed the gradient poorly.", "The remaining notes are on the crystal's structure and ground state.", "Learned potentials relaxed some other structures of this formula and put them higher, and DFT didn't calculate them, so one may still be lower."]}, "run_times": {"this_property": ["r²SCAN single point with electric field gradients (18 atoms, 5×5×5 k-mesh): 24 s on 4 vCPUs (Intel Xeon).", "r²SCAN single point (18 atoms, 5×5×5 k-mesh): 42 s on 4 vCPUs (Intel Xeon).", "Together these used 4.4 vCPU-minutes."]}}